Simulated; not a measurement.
{"formula": "NiTaO4", "space_group": "I4_1md", "property": "spontaneous polarisation and its reversal", "method": {"name": "r²SCAN+U (U = 2.4 eV on Ni), with a search for a non-polar structure from which the Berry phase could be followed, at 0 K", "program": "The DFT code, with our own scripts for that search", "known_error": "The error of these figures isn't known, since our tests against measurement counted no such run."}, "notes": ["Those differ slightly, which adds to the error of any difference between the runs, and can by itself fail a check.", "The values leave out spin–orbit coupling.", "The remaining notes are on the crystal's structure and ground state.", "In our tests on oxides, the gap in r²SCAN with a U missed measured ones by 0.5 eV on average, and was about as often too wide as too narrow.", "r²SCAN+U can choose the wrong magnetic order, or give one to a crystal that really has none."], "caution": "Some of these results are doubtful; see the notes after them.", "values": {"spontaneous_polarisation_μC_per_cm2": null, "switching_barrier_upper_bound_meV_per_atom": null, "polar_well_depth_upper_bound_meV_per_atom": null, "ideal_switching_field_upper_bound_MV_per_cm": null, "reference_energy_above_the_crystal_meV_per_atom": null, "reference_structure": {"space_group": "I4_1/amd", "origin_choice": 2, "cell": {"a": 6.434, "c": 6.367}, "sites": [["Ni", "4a", 0, 0.75, 0.125], ["Ta", "4b", 0, 0.25, 0.375], ["O", "16h", 0, 0.061, 0.6657]]}}, "structure": {"cell": {"a": 6.614, "c": 5.885}, "sites": [["Ni", "4a", 0, 0, 0], ["Ta", "4a", 0, 0, 0.4958], ["O", "8b", 0, 0.1905, 0.2457], ["O", "8b", 0, 0.1975, 0.7545]], "relaxed_in": "r²SCAN+U (U = 2.4 eV on Ni)", "starting_structure": "a calculated one from the Alexandria database"}, "ground_state": {"method": "r²SCAN+U", "program": "dft", "energy_above_hull_meV_per_atom": 90, "magnetic_order": "ferromagnetic"}, "notes_on_the_results": {"notes": ["No polarisation or barrier is given. The reference is a non-polar structure halfway to the reversed crystal, but its moments aren't the crystal's. Each atom is taken straight to a nearby place of its kind in the reversed copy, so routes on which a group turns far, and most on which layers slide, aren't tried.", "Relaxed with its symmetry held, the reference came out 180 meV per atom above the crystal. It is given with its own axes, origin and order of sites.", "Another reference, in space group I4_1/amd, lies 594 meV per atom above the crystal. It gives no polarisation, since it came out with no gap, or one under 0.15 eV, which in a magnet may be a failing of the calculation.", "With a U this crystal's electrons have several states, which weren't searched again in the reference. That could therefore lie lower, so its energy, the well's depth and the field aren't given as values. Where a reference slides back into the crystal, it is relaxed again from a symmetric filling of the orbitals, which can leave it tens of meV per atom too high."]}, "run_times": {"this_property": ["r²SCAN+U relaxation, 4 runs (12 atoms, spin-polarised): from 9 s (192 k-points, 2 steps) to 27 s (144 k-points, 11 steps) on 16 vCPUs (AMD EPYC), summing to 75 s.", "r²SCAN+U single point, 3 runs (12 atoms, spin-polarised): from 13 s (256 k-points) to 30 s (7×7×7 k-mesh) on 4 vCPUs (AMD EPYC), summing to 66 s.", "r²SCAN+U single point (12 atoms, 9×9×9 k-mesh, spin-polarised): 22 s on 16 vCPUs (AMD EPYC).", "r²SCAN+U relaxation, with its SCF unconverged (12 atoms, 144 k-points, spin-polarised): 38 s on 16 vCPUs (AMD EPYC).", "r²SCAN+U relaxation, 2 runs (12 atoms, spin-polarised): 27 s (256 k-points, 2 steps) and 2.8 min (144 k-points, 8 steps) on 16 vCPUs (AMD EPYC).", "r²SCAN+U single point with band energies (12 atoms, 256 k-points, bands at 96 k-points, spin-polarised): 31 s on 16 vCPUs (AMD EPYC).", "r²SCAN+U single point with band energies, 2 runs (12 atoms, 256 k-points, spin-polarised): 33 s (bands at 21 k-points) and 36 s (bands at 10 k-points) on 4 vCPUs (AMD EPYC).", "Together these used 1.8 vCPU-hours."]}}